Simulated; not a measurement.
{"formula": "K4NaF5", "space_group": "R-3m", "property": "electric field gradients and quadrupole couplings", "method": {"name": "r²SCAN", "program": "dft", "known_error": "In our tests on 74 crystals, 83 quadrupole couplings of various elements lay typically 10% from the measured ones, and within 25% four times in five, though small ones can be far off."}, "notes": ["The gradients are for atoms at rest. Vzz is the tensor's principal value of largest size. A coupling is the size of eQVzz/h, for the isotope's tabulated quadrupole moment Q (Stone, IAEA, INDC(NDS)-0833, 2021). A site's number counts its element's sites in the structure's order.", "The remaining notes are on the crystal's structure and ground state.", "The gap of a halide in r²SCAN is typically 25 to 35% too narrow, by our tests."], "structure": {"cell": {"a": 3.647, "c": 45.222}, "sites": [["K", "6c", 0, 0, 0.2017], ["K", "6c", 0, 0, 0.3951], ["Na", "3a", 0, 0, 0], ["F", "3b", 0, 0, 0.5], ["F", "6c", 0, 0, 0.0967], ["F", "6c", 0, 0, 0.3065]], "relaxed_in": "r²SCAN", "starting_structure": "a calculated one from the Alexandria database"}, "values": {"sites": {"K1": {"Vzz_1e21_V_per_m2": -0.96, "asymmetry": 0.0, "isotope": "39K", "quadrupole_coupling_size_MHz": 1.4, "highest_NQR_line_MHz": 0.702}, "K2": {"Vzz_1e21_V_per_m2": -1.02, "asymmetry": 0.0, "isotope": "39K", "quadrupole_coupling_size_MHz": 1.49, "highest_NQR_line_MHz": 0.747}, "Na": {"Vzz_1e21_V_per_m2": 0.98, "asymmetry": 0.0, "Vzz_axis": "along c", "isotope": "23Na", "quadrupole_coupling_size_MHz": 2.47, "highest_NQR_line_MHz": 1.23}, "F1": {"Vzz_1e21_V_per_m2": 0.198, "asymmetry": 0.0}, "F2": {"Vzz_1e21_V_per_m2": 0.22, "asymmetry": 0.0}, "F3": {"Vzz_1e21_V_per_m2": -0.67, "asymmetry": 0.0}}}, "ground_state": {"method": "r²SCAN", "program": "dft", "energy_above_hull_meV_per_atom": 24, "magnetic_order": "none"}, "run_times": {"this_property": ["r²SCAN single point with electric field gradients (10 atoms, 200 k-points): 9 s on 4 vCPUs (Intel Xeon)."]}}